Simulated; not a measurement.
{"formula": "Cs3KNp2Se6", "space_group": "C2/m", "property": "band gap", "method": {"name": "HSE06, without phonons or spin–orbit coupling", "program": "dft", "known_error": "We have no test on such magnets, and in our tests on four magnetic dioxides of actinides HSE06 missed the measured gap by 0.3 eV on average."}, "notes": ["Whether the gap is direct is judged in the zone of the magnetic cell, which is twice as large as the crystal's primitive cell and folds its bands.", "Spin–orbit coupling, which is left out, splits a partly filled f shell, and may change this gap markedly.", "The remaining notes are on the crystal's structure and ground state.", "A partly filled 5f shell has several states in r²SCAN, and a calculation can end in one that is up to 0.1 eV per atom above the lowest, with another gap and another ranking of the magnetic orders.", "The ground state's moments on neptunium are the spins alone, without the orbital moments that spin–orbit coupling brings. The real moments on neptunium, and their order, may be quite different, or they may vanish.", "r²SCAN puts the filled 5f levels of neptunium too high and the empty ones too low, so the real gap may be much wider than r²SCAN's.", "r²SCAN+rVV10 can choose the wrong magnetic order, or give one to a crystal that really has none."], "caution": "The crystal's structure or ground state is in some doubt; see the notes after the results.", "structure": {"cell": {"a": 20.718, "b": 4.337, "c": 9.767, "beta": 109.16}, "sites": [["Cs", "2a", 0, 0, 0], ["Cs", "4i", 0.3483, 0, 0.6705], ["K", "2c", 0, 0, 0.5], ["Np", "4i", 0.33, 0, 0.1676], ["Se", "4i", 0.1728, 0, 0.6421], ["Se", "4i", 0.1821, 0, 0.0433], ["Se", "4i", 0.4664, 0, 0.2433]], "relaxed_in": "r²SCAN+rVV10", "starting_structure": "a calculated one from the Alexandria database"}, "values": {"band_gap_eV": 1.76, "gap_type": "direct", "least_direct_gap_eV": 1.76, "band_gap_with_spin_orbit_eV": null}, "ground_state": {"method": "r²SCAN+rVV10", "program": "dft", "energy_above_hull_meV_per_atom": 3, "band_gap_eV": 0.91, "band_gap_with_spin_orbit_eV": 0.76, "magnetic_order": "antiferromagnetic"}, "notes_on_the_results": {"notes": ["HSE06 with spin–orbit coupling isn't set up here for magnets. The change that the coupling makes in r²SCAN+rVV10 would leave a gap of 1.61 eV, but what it does to this partly filled shell there needn't hold in HSE06.", "The remaining notes are on the crystal's structure and ground state.", "The ground state's band edges weren't searched for again with spin–orbit coupling, so its gap with that may be too wide."]}, "run_times": {"this_property": ["HSE06 single point with band energies, with its SCF unconverged (24 atoms, 12 k-points, bands at 7 k-points, spin-polarised): 4.9 min on 32 vCPUs (Intel Xeon).", "HSE06 single point with band energies, 2 runs (24 atoms, 12 k-points, bands at 7 k-points, spin-polarised): 31 min to 1.9 h each on 32 vCPUs.", "PBEsol+U single point, with its SCF unconverged, 2 runs (24 atoms, 6 k-points, spin-polarised): 6.6 to 8.9 min each on 4 vCPUs (Intel Xeon).", "PBEsol+U single point (24 atoms, 6 k-points, spin-polarised): 3.9 min on 16 vCPUs (Intel Xeon).", "PBEsol+U single point (24 atoms, 6 k-points, spin-polarised): 60 s on 4 vCPUs (Intel Xeon).", "PBEsol+U search for the lowest filling of the orbitals (24 atoms, 6 k-points, spin-polarised, light settings): 23 min on 4 vCPUs (Intel Xeon).", "Together these used 82 vCPU-hours."]}}